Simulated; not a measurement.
{"formula": "Al2SiO4F2", "space_group": "Pnma", "property": "surface energy and band edges", "of": {"face": "(0 1 0)", "termination": "F, with AlO at 0.26 Å beneath it as cut"}, "method": {"name": "r²SCAN on a slab, with HSE06 for the band edges that are marked so", "program": "dft", "known_error": "In our tests on ten faces, ionisation energies were on average 0.4 eV off in HSE06 and 0.8 in r²SCAN, and up to 1.1 and 1.7 too low (MgO), and seven faces' affinities 0.3 and 0.4 eV off on average, and up to 0.9 and 1.2; the surface energy is untested."}, "notes": ["The band edges are the crystal's own, and leave out the face's states in the gap.", "The cut breaks 9.8 Al–F (1.80 Å) and 9.8 Al–O (1.89 Å) bonds per nm², for the two new faces together.", "The slab is bare and stoichiometric. A learned potential (PET-OMat) chose its cut and starting positions, from which r²SCAN relaxed it, with its middle held. A reconstruction may have been missed.", "The remaining notes are on the crystal's structure and ground state.", "The gap in r²SCAN is typically 20 to 30% too narrow, by our tests."], "caution": "Some of these results are doubtful; see the notes after them.", "structure": {"cell": {"a": 8.796, "b": 8.392, "c": 4.652}, "sites": [["Al", "8d", 0.1306, 0.0829, 0.0966], ["Si", "4c", 0.4402, 0.25, 0.8976], ["O", "4c", 0.0317, 0.25, 0.296], ["O", "4c", 0.2559, 0.25, 0.9578], ["O", "8d", 0.0108, 0.5922, 0.2107], ["F", "8d", 0.2476, 0.5569, 0.9023]], "relaxed_in": "r²SCAN", "starting_structure": "a measured one from the Crystallography Open Database", "slab": {"atoms": 108, "thickness_A": 25.2, "surface_cell": {"a": 4.65, "b": 8.8, "gamma": 90.0}}}, "values": {"surface_energy_J_per_m2": 1.1, "ionisation_energy_eV": 10.03, "electron_affinity_eV": 3.1, "ionisation_energy_hse06_eV": 10.96, "electron_affinity_hse06_eV": 2.88, "gap_at_face_eV": 6.54, "filled_surface_states_above_valence_top_eV": 0.28, "empty_surface_states_below_conduction_bottom_eV": 0.11, "tensile_surface_stress_averaged_over_directions_N_per_m": 0.3, "outer_atoms_move_out_from_slab_middle_A": {"F": 0.95}}, "ground_state": {"method": "r²SCAN", "program": "dft", "energy_above_hull_meV_per_atom": 0, "magnetic_order": "none"}, "notes_on_the_results": {"notes": ["Relaxing moves F atoms by up to 1.4 Å, so the values are of a face that has rearranged, and may no longer end as it was cut.", "The gap is wider than any in our tests, so the band edges may be off by more than in those."]}, "run_times": {"this_property": ["The learned potential PET-OMat, first guess at the structure, which DFT may not use (36 atoms): 12 s on 4 vCPUs (AMD EPYC).", "The learned potential PET-OMat, screening and relaxations of candidate slabs, 4 runs: from 2.6 min (at most 128 atoms, 1 face) to 12 min (at most 200 atoms, 6 faces) on 16 vCPUs, summing to 29 min.", "r²SCAN relaxation in a fixed cell, 8 runs (8 k-points, cell with vacuum): from 19 s (72 atoms, 5 steps) to 61 s (108 atoms, 5 steps) on 16 vCPUs (Intel Xeon), summing to 5.0 min.", "r²SCAN single point, 12 runs (cell with vacuum): from 11 s (72 atoms, 6 k-points) to 64 s (108 atoms, 15 k-points) on 16 vCPUs (Intel Xeon), summing to 6.3 min.", "r²SCAN single point, 3 runs (36 atoms): from 15 s (40 k-points) to 16 s (45 k-points) on 4 vCPUs (Intel Xeon), summing to 47 s.", "r²SCAN single point with band energies, 4 runs (108 atoms, bands at 22 k-points, cell with vacuum): from 58 s to 2.6 min (both of those: 15 k-points) on 16 vCPUs (Intel Xeon), summing to 6.0 min.", "r²SCAN single point with band energies, 2 runs (36 atoms, bands at 1 k-point): 14 s (16 k-points) and 17 s (45 k-points) on 4 vCPUs (Intel Xeon).", "HSE06 single point, 5 runs: from 10 s (36 atoms, 16 k-points) to 69 s (72 atoms, 6 k-points, cell with vacuum) on 16 vCPUs (Intel Xeon), summing to 4.2 min.", "Together these used 14 vCPU-hours.", "These runs were for 4 cuts of its faces together."]}}